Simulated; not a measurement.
{"step": "Mo(CH2CHCH2)Cp(CO)* → Mo(CH2CHCH2)(CO)* + (Cp)*", "abbreviations": {"Cp": "cyclopentadienyl, C5H5"}, "face": "Mo(321)", "about": "Part of a network of reactions for the thermal atomic layer deposition of Mo on itself. The slab was cut from the crystal at rev-vdW-DF2's lattice (a = 3.149 Å), and is 8.2 Å thick, with its lowest 45% of atoms held. It has narrow (110) terraces, between close-packed steps. In rev-vdW-DF2's tests of this slab with Cl, CO and an adatom, a finer k-mesh than the energies' moved an energy of adsorption by up to 0.02 eV (0.9%), a wider cell (where the site was the same) by 0.010 eV (0.5%), and more held layers by 0.007 eV (0.4%), where the percentages are of those energies' mean size.", "method": "Plane-wave PAW DFT in our DFT code. rev-vdW-DF2 made the structures and vibrations, from starts that learned potentials proposed, and r²SCAN+rVV10, optB88-vdW and RPBE are single points on those structures. optB88-vdW is close kin to rev-vdW-DF2, so their agreement shows little, and RPBE has no dispersion, so it binds large fragments too weakly. A star marks what is adsorbed. Each fragment is alone in its cell on a clean face, where a film that grows is crowded and rough. Energies are electronic, with no zero-point energy unless they say so. The slab is Mo99, with its lowest 45 atoms held, in a cell of 1.67 nm² by 25 Å, with a dipole correction. Its k-mesh is 2×2 shifted for structures and 2×2 shifted for energies, which are extrapolated from a Gaussian smearing of 0.2 eV. Each energy had a search for lower electronic states. rev-vdW-DF2's also tested for a magnet, and the other methods have spin only where it found one. Wavenumbers are with the slab held still, so by the reduced mass the stretch of a bond to one of its atoms is too low, by up to about half where that atom is much the lighter. Reactants and products are each at their lowest found, and apart, from runs that aren't among those timed here. Atoms count as bonded within 1.22 times the sum of their covalent radii plus 0.1 Å, and hollows of different stacking aren't told apart.", "search": "The learned potential PET-MAD began 32 scans, and refined the lowest, which it also tried at 24 other places. Another learned potential climbed from 32 copies of the lowest tops. DFT tried 3 of the lowest paths, and a lower one may exist. Moves between sites and conformers are taken to be faster than the step. One calculator jumped between all these structures, which is the likely cause of any warning on its trajectory's energy.", "known_errors": ["Against 15 barriers of small molecules on Ru, Rh, Ir and NiAl, derived from measurements (three are those of functionals that match molecular beams, one of them RPBE), the mean absolute error was 0.41 eV (46% of the mean size) in rev-vdW-DF2, 0.50 (55%) in r²SCAN+rVV10, 0.35 (39%) in optB88-vdW and 0.16 (18%) in RPBE. On average rev-vdW-DF2 put the 7 from the gas 0.56 eV (77%) too low, the 5 splittings on the surface 0.29 eV (31%) too low and the 3 recombinations 0.28 eV (22%) too high. In rev-vdW-DF2, 29 differences between them of over 0.2 eV (0.87 on average) were 58% off, and 86% had the right sign. So rev-vdW-DF2 missed our pass mark (0.2 eV and 25%, with differences under 50% off and 85% right in sign). RPBE met it. Trends between faces are barely tested. No measured case had a halogen, a precursor or a large ligand, or was on Mo or a silicide.", "In all 26 whole reactions that were checked against tabulated enthalpies (of metal halides, carbonyls and RuO₄), all four methods put the way from the gaseous precursor to the film too far uphill, by a mean 1.6 to 1.9 eV a molecule (47% to 57% of the mean size). Their spread doesn't show this error, and how it's shared among the steps is unknown.", "A random 162 steps were searched again on PET-MAD alone, about three times as hard and from another seed. In rev-vdW-DF2 its top was over 0.1 eV lower (about 14% of a typical barrier) in 24, and that much higher in 11. Only 10 of the lower ones were converged saddles that lead to the products, and those were at most 0.5 eV lower.", "As a test of the program alone, VASP made r²SCAN+rVV10 single points on the same structures for 1099 steps of smaller fragments without spin. Its barriers differed from our DFT code's by a mean 0.004 eV (0.6% of their mean size), and by at most 0.03."], "outcome": "The top is a saddle that was converged on DFT's forces, with a negative curvature along its mode. DFT relaxations from its two sides gave the structures before and after it. Those could stop at 0.05 eV/Å, so either may be a shelf and no true minimum. The saddle's mode hardly changes the reacting Mo–C distance, so it's mainly another motion, such as a turn, a slide or an approach to the slab.", "top_above_the_reactants_eV": {"rev-vdW-DF2": 0.2, "r²SCAN+rVV10": 0.2, "optB88-vdW": 0.18, "RPBE": 0.16, "range": "0.04 eV, 22% of their mean size (0.02 eV without RPBE)"}, "reaction_energy_eV": {"rev-vdW-DF2": -0.75, "r²SCAN+rVV10": -0.79, "optB88-vdW": -0.85, "RPBE": -1.09, "range": "0.34 eV, 39% of their mean size (0.10 eV without RPBE)", "signs": "agree"}, "rates": {"about": "By transition-state theory, at kT/h over the highest in free energy of the top and the two sides, with no tunnelling, diffusion or count of equivalent paths. Where two fragments meet, a constant is per site, and is to be multiplied by both coverages. The adsorbate's atoms vibrate harmonically on a rigid slab, with imaginary modes and those under 50 cm⁻¹ raised to that, which understates the entropy of what is loosely bound.", "°C": [200, 300, 400], "forward": {"rev-vdW-DF2_zero_point_change_to_the_top_eV": -0.02, "rev-vdW-DF2_prefactor_over_the_top_at_300_°C_per_s": "3.8e+12", "log10_rate_constant_per_s": {"rev-vdW-DF2": [10.7, 11.0, 11.3], "r²SCAN+rVV10": [10.7, 11.1, 11.3], "optB88-vdW": [10.9, 11.2, 11.5], "RPBE": [11.1, 11.4, 11.6], "range": [0.4, 0.4, 0.3], "range_without_RPBE": [0.2, 0.2, 0.2]}}, "backward": {"rev-vdW-DF2_zero_point_change_to_the_top_eV": -0.12, "rev-vdW-DF2_prefactor_over_the_top_at_300_°C_per_s": "9.3e+11", "log10_rate_constant_per_s": {"rev-vdW-DF2": [3.0, 4.6, 5.7], "r²SCAN+rVV10": [2.7, 4.3, 5.5], "optB88-vdW": [2.3, 4.0, 5.2], "RPBE": [-0.2, 2.0, 3.5], "range": [3.2, 2.6, 2.2], "range_without_RPBE": [0.7, 0.6, 0.5]}}}, "in_rev-vdW-DF2": {"apart": {"Mo(CH2CHCH2)Cp(CO)*": "Mo to 6 Mo; C to 1 Mo (×5); C to 2 Mo (×2); C to 3 Mo; C to 4 Mo; O to 3 Mo", "Mo(CH2CHCH2)(CO)*": "Mo to 6 Mo; C to 2 Mo; C to 1 Mo; C to 4 Mo; O to 3 Mo", "(Cp)*": "C to 1 Mo (×4); C to 2 Mo"}, "along_the_path": {"before": {"eV_against_the_top_on_the_structures_mesh": -0.2, "parting_Mo1–C14_Å": 2.44, "bonded": "Mo to 6 Mo; C to 1 Mo (×5); C to 2 Mo (×2); C to 3 Mo; C to 4 Mo; O to 3 Mo"}, "top": {"eV_against_the_top_on_the_structures_mesh": 0.0, "parting_Mo1–C14_Å": 2.81, "bonded": "Mo to 6 Mo; C to 1 Mo (×5); C to 2 Mo (×3); C to 4 Mo; O to 3 Mo"}, "after": {"eV_against_the_top_on_the_structures_mesh": -0.13, "parting_Mo1–C14_Å": 3.21, "bonded": "Mo to 6 Mo; C to 1 Mo (×4); C to 2 Mo (×3); C to 3 Mo; C to 4 Mo; O to 3 Mo"}}, "at_the_top": {"bonds_to_the_slab_Å": {"Mo1–Mo(s)": [2.56, 2.58, 2.66, 3.0, 3.02, 3.05], "C2–Mo(s)": [2.17], "C5–Mo(s)": [2.32, 2.37], "C7–Mo(s)": [2.33], "C10–Mo(s)": [2.53], "C12–Mo(s)": [2.25], "C14–Mo(s)": [2.32, 2.61], "C16–Mo(s)": [2.4, 2.48], "C18–Mo(s)": [2.29], "C20–Mo(s)": [2.17, 2.35, 2.37, 2.39], "O21–Mo(s)": [2.16, 2.34, 2.49]}, "own_bonds_Å": {"C2–C5": 1.48, "Mo1–C7": 2.33, "C5–C7": 1.51, "C10–C12": 1.44, "C12–C14": 1.51, "C14–C16": 1.52, "C10–C18": 1.41, "C16–C18": 1.47, "Mo1–C20": 2.09, "C20–O21": 1.4}, "bader_charge_e": -2.79, "bader_charges_e": {"Mo1": 0.55, "C2": -0.29, "C5": -0.29, "C7": -0.39, "C10": -0.11, "C12": -0.25, "C14": -0.28, "C16": -0.29, "C18": -0.18, "C20": -0.41, "O21": -1.07}, "work_function_eV": {"clean": 4.46, "with_it": 3.93}, "d_band_centre_of_the_bonded_atoms_when_clean_eV": -0.18, "largest_move_of_a_slab_atom_Å": 0.27, "wavenumbers_cm-1": "82i 96 107 127 146 156 164 176 184 225 243 271 288 299 322 362 367 406 433 461 469 482 527 529 594 637 708 719 760 769 787 829 841 842 859 863 875 952 969 976 993 1011 1035 1092 1114 1153 1162 1250 1287 1320 1351 1372 1380 2548 2845 2886 2955 2959 2975 2984 3057 3066 3121", "structure_Å": "Mo1 0.00 0.00 0.83; C2 4.45 0.08 2.26; H3 5.29 -0.36 2.81; H4 4.24 1.12 2.56; C5 3.28 -0.79 2.06; H6 3.41 -1.81 2.45; C7 1.87 -0.26 2.20; H8 1.92 0.84 2.32; H9 1.34 -0.72 3.05; C10 -0.35 4.92 2.50; H11 -0.75 5.78 3.03; C12 -1.12 3.78 2.11; H13 -2.07 3.53 2.62; C14 -0.21 2.70 1.57; H15 -0.24 1.78 2.22; C16 1.12 3.44 1.46; H17 2.08 2.88 1.50; C18 1.02 4.71 2.20; H19 1.86 5.26 2.61; C20 -1.76 -1.02 0.33; O21 -2.14 -2.23 0.92; Mo(s) -0.41 -0.78 -1.57; Mo(s) 1.96 0.57 -1.44; Mo(s) -2.52 0.77 -0.65; Mo(s) -0.13 2.18 -0.69; Mo(s) -0.28 -2.87 0.01; Mo(s) 2.06 -1.41 0.19; Mo(s) 4.50 -0.24 0.11; Mo(s) 0.32 5.23 0.08; Mo(s) -2.11 3.71 0.09; Mo(s) 2.28 3.59 -0.73; Mo(s) -2.82 -2.13 -1.47; Mo(s) -2.69 -4.32 0.02"}}, "notes": ["Whatever has over nine atoms other than H is in a wider cell than the rest. Each energy is taken against its own cell's clean slab."], "doubts": ["Some of these results are doubtful; see the notes after them."], "notes_on_the_results": {"doubts": ["Mo(CH2CHCH2)Cp(CO)* has a ring that lies on the slab, and holds its Mo by only one carbon, so it's well on the way to splitting."]}, "run_times": ["a search for a fragment's poses with the learned potential PET-MAD (120 atoms): 1,221 s on 16 vCPUs (AMD EPYC).", "a search for a step's saddles with the learned potential PET-MAD (120 atoms): 1,643 s on 16 vCPUs (AMD EPYC).", "rev-vdW-DF2 search for a saddle and its ends in our DFT code, with the learned potential PET-MAD choosing the steps, 2 runs (120 atoms): 739 to 1,943 s each on 16 vCPUs (AMD EPYC).", "rev-vdW-DF2 relaxation of a slab in our DFT code (99 atoms): 82 s on 16 vCPUs (AMD EPYC).", "rev-vdW-DF2 single point on a slab in our DFT code, with a search for lower electronic states, 3 runs (99 to 120 atoms): 57 to 1,050 s each on 16 vCPUs (AMD EPYC, Intel Xeon).", "r²SCAN+rVV10 single point on a slab in our DFT code, with a search for lower electronic states, 2 runs (99 to 120 atoms): 197 to 226 s each on 16 vCPUs (AMD EPYC).", "optB88-vdW single point on a slab in our DFT code, with a search for lower electronic states, 2 runs (99 to 120 atoms): 78 to 90 s each on 16 vCPUs (AMD EPYC).", "RPBE single point on a slab in our DFT code, with a search for lower electronic states, 2 runs (99 to 120 atoms): 51 to 71 s each on 16 vCPUs (AMD EPYC, Intel Xeon).", "searches for saddles and their ends with a learned potential, and not DFT (120 atoms): 15 s on one shared H100.", "rev-vdW-DF2 force constants of an adsorbate by finite differences in our DFT code, 4 runs (120 atoms): 975 to 4,123 s each on 16 vCPUs (AMD EPYC, Intel Xeon)."]}